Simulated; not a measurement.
{"formula": "La7Co2In2", "space_group": "Cmmm", "property": "electric field gradients and quadrupole couplings", "method": {"name": "r²SCAN", "program": "dft", "known_error": "In our tests on 74 crystals, 83 quadrupole couplings of various elements lay typically 10% from the measured ones, and within 25% four times in five, though small ones can be far off."}, "notes": ["The gradients are for atoms at rest. Vzz is the tensor's principal value of largest size. A coupling is the size of eQVzz/h, for the isotope's tabulated quadrupole moment Q (Stone, IAEA, INDC(NDS)-0833, 2021). A site's number counts its element's sites in the structure's order.", "Spin–orbit coupling is left out, which can move the gradients at and beside In. In our tests it moved some heavy elements' by next to nothing, and Bi's in Bi₂Se₃ by over half.", "At La1, La2, La3 and Co, a coarser mesh of k-points may change the gradient by up to a quarter, or by 0.04 × 10²¹ V/m² where it is small.", "The remaining notes are on the crystal's structure and ground state.", "r²SCAN puts the magnetic metals Cr, Fe and Co too low in energy beside many of their compounds, so one that has been made can seem unstable, most of all where that element is among its competing phases."], "caution": "Some of these results are doubtful; see the notes after them.", "structure": {"cell": {"a": 8.168, "b": 11.691, "c": 7.202}, "sites": [["La", "2a", 0, 0, 0], ["La", "4l", 0, 0.5, 0.2261], ["La", "8m", 0.25, 0.25, 0.2401], ["Co", "4i", 0, 0.2846, 0], ["In", "4h", 0.1716, 0, 0.5]], "relaxed_in": "r²SCAN", "starting_structure": "a calculated one from the Alexandria database"}, "values": {"sites": {"La1": {"Vzz_1e21_V_per_m2": -4.46, "asymmetry": 0.39, "isotope": "139La", "quadrupole_coupling_size_MHz": 22.2, "highest_NQR_line_MHz": 4.69}, "La2": {"Vzz_1e21_V_per_m2": -8.13, "asymmetry": 0.55, "isotope": "139La", "quadrupole_coupling_size_MHz": 40.5, "highest_NQR_line_MHz": 8.41}, "La3": {"Vzz_1e21_V_per_m2": -8.57, "asymmetry": 0.0, "isotope": "139La", "quadrupole_coupling_size_MHz": 42.7, "highest_NQR_line_MHz": 9.15}, "Co": {"Vzz_1e21_V_per_m2": -6.8, "asymmetry": 0.82, "isotope": "59Co", "quadrupole_coupling_size_MHz": 69.1, "highest_NQR_line_MHz": 13.8}, "In": {"Vzz_1e21_V_per_m2": 6.09, "asymmetry": 0.28, "Vzz_axis": "along b", "isotope": "115In", "quadrupole_coupling_size_MHz": 114, "highest_NQR_line_MHz": 18.8}}}, "ground_state": {"method": "r²SCAN", "program": "dft", "energy_above_hull_meV_per_atom": 119, "magnetic_order": "none"}, "notes_on_the_results": {"notes": ["By Löwdin's projections, In's p orbital along the axis of Vzz holds 0.76 electrons, and the two across it 0.83 each on average. These counts move charge from anions to cations, so they compare only between sites with like neighbours, and to about 0.03 electron. In our tests an imbalance of under 0.2 electron followed the gradient poorly.", "Where the asymmetry is near 1, Vzz's sign and axis say little."]}, "run_times": {"this_property": ["r²SCAN single point with electric field gradients, 2 runs (11 atoms): 14 s (288 k-points) and 29 s (576 k-points) on 16 vCPUs (AMD EPYC).", "r²SCAN single point (11 atoms, 288 k-points): 19 s on 16 vCPUs (AMD EPYC).", "Together these used 17 vCPU-minutes."]}}